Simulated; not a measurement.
{"formula": "LaNiBi", "space_group": "F-43m", "property": "surface energy and band edges", "of": {"face": "(1 0 0)", "termination": "half a plane of Ni, with LaBi at 1.68 Å beneath it as cut"}, "method": {"name": "r²SCAN on a slab, with HSE06 for the band edges that are marked so", "program": "dft", "known_error": "In our tests on ten faces, ionisation energies were on average 0.4 eV off in HSE06 and 0.8 in r²SCAN, and up to 1.1 and 1.7 too low (MgO), and seven faces' affinities 0.3 and 0.4 eV off on average, and up to 0.9 and 1.2; the surface energy is untested."}, "notes": ["The slab has no spin, so any moment that Ni would take up at the face is left out.", "The band edges are the crystal's own, and leave out the face's states in the gap.", "The cut leaves half of one plane on each side, and a face that ends in a whole plane can have very different values.", "The cut breaks 8.9 La–Bi (3.35 Å), 8.9 La–Ni (2.90 Å) and 8.9 Ni–Bi (2.90 Å) bonds per nm², for the two new faces together.", "The slab is bare and stoichiometric. A learned potential (PET-OMat) chose its cut and starting positions, from which r²SCAN relaxed it, with its middle held. A reconstruction may have been missed.", "The remaining notes are on the crystal's structure and ground state.", "Without spin–orbit coupling, the gap in r²SCAN of a compound of Pb, Bi or Po can be far wider than the real one, as it is in PbTe and Bi₂Te₃.", "With spin–orbit coupling a gap in r²SCAN is usually too narrow, so it needn't be nearer the real one than the gap without."], "caution": "The crystal's structure or ground state is in some doubt; see the notes after the results.", "values": {"surface_energy_J_per_m2": 0.84, "ionisation_energy_eV": 3.63, "electron_affinity_eV": 3.13, "ionisation_energy_hse06_eV": 3.67, "electron_affinity_hse06_eV": 3.12, "gap_at_face_eV": 0.15, "filled_surface_states_above_valence_top_eV": 0.18, "empty_surface_states_below_conduction_bottom_eV": 0.18, "tensile_surface_stress_averaged_over_directions_N_per_m": -0.5, "outer_atoms_move_out_from_slab_middle_A": {"Ni": -0.85}}, "structure": {"cell": {"a": 6.705}, "sites": [["La", "4a", 0, 0, 0], ["Ni", "4c", 0.25, 0.25, 0.25], ["Bi", "4b", 0.5, 0.5, 0.5]], "relaxed_in": "r²SCAN", "starting_structure": "a calculated one from the Open Quantum Materials Database", "slab": {"atoms": 42, "thickness_A": 23.5, "surface_cell": {"a": 6.71, "b": 6.71, "gamma": 90.0}}}, "ground_state": {"method": "r²SCAN", "program": "dft", "energy_above_hull_meV_per_atom": 115, "magnetic_order": "none"}, "notes_on_the_results": {"notes": ["The values leave out spin–orbit coupling, which takes the crystal's gap from 0.50 to 0.39 eV, and can move both band edges.", "Another cut of this face gives 0.87 J/m², as the mean of its two sides.", "The remaining notes are on the crystal's structure and ground state.", "Learned potentials relaxed some other structures of this formula and put them higher, and DFT didn't calculate them, so one may still be lower."]}, "run_times": {"this_property": ["The learned potential PET-OMat, first guess at the structure, which DFT may not use (3 atoms): 10 s on 4 vCPUs (Intel Xeon).", "The learned potential PET-OMat, screening and relaxations of candidate slabs, 3 runs (at most 128 atoms): from 22 s (1 face) to 78 s (8 faces) on 16 vCPUs, summing to 2.1 min.", "r²SCAN single point, 18 runs: from 13 s (3 atoms, 324 k-points) to 4.6 min (6 atoms, 1,428 k-points) on 4 vCPUs (Intel Xeon), summing to 22 min.", "r²SCAN single point, 8 runs (cell with vacuum): from 31 s (18 atoms, 144 k-points) to 4.1 min (36 atoms, 84 k-points) on 16 vCPUs (Intel Xeon), summing to 11 min.", "r²SCAN relaxation in a fixed cell, 8 runs (cell with vacuum): from 22 s (15 atoms, 25 k-points, 5 steps) to 1.9 min (42 atoms, 16 k-points, 3 steps) on 16 vCPUs (Intel Xeon), summing to 6.9 min.", "r²SCAN relaxation in a fixed cell (12 atoms, 25 k-points, cell with vacuum, 5 steps): 55 s on 4 vCPUs (Intel Xeon).", "r²SCAN single point with band energies, 3 runs (cell with vacuum): from 61 s (21 atoms, 36 k-points, bands at 28 k-points) to 2.2 min (42 atoms, 25 k-points, bands at 16 k-points) on 16 vCPUs (Intel Xeon), summing to 4.3 min.", "r²SCAN single point with band energies (3 atoms, 6×6×6 k-mesh, bands at 1 k-point): 6 s on 4 vCPUs (Intel Xeon).", "HSE06 single point with band energies (3 atoms, 6×6×6 k-mesh, bands at 4 k-points): 19 s on 16 vCPUs (AMD EPYC).", "HSE06 single point, 4 runs (cell with vacuum): from 40 s (12 atoms, 25 k-points) to 2.7 min (30 atoms, 9 k-points) on 16 vCPUs (Intel Xeon), summing to 7.1 min.", "Together these used 10 vCPU-hours.", "These runs were for 5 cuts of its faces together."]}}